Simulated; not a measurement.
{"formula": "BaRhIn3Sn", "space_group": "Pmma", "property": "plasma frequency and Fermi velocity", "method": {"name": "r²SCAN", "program": "The DFT code and BoltzTraP2 26.3.1", "known_error": "In our tests on 28 metals, its plasma frequencies missed the measured ones by 13% in the median and were mostly too high, most of all in the magnets Fe and FeSn, at 1.7 and 2.6 times the measured."}, "notes": ["BoltzTraP2 interpolated the bands from 315 irreducible k-points. The sums over the Fermi surface are at 300 K, without spin–orbit coupling. The plasma frequency is Drude's, unscreened. All electrons are taken to have one mean free path λ, which isn't calculated. Correlations that make electrons heavier are left out."], "structure": {"cell": {"a": 8.753, "b": 4.44, "c": 8.043}, "sites": [["Ba", "2e", 0.25, 0, 0.3963], ["Rh", "2e", 0.25, 0, 0.8301], ["In", "2a", 0, 0, 0], ["In", "4j", 0.0725, 0.5, 0.708], ["Sn", "2f", 0.25, 0.5, 0.0574]], "relaxed_in": "r²SCAN", "starting_structure": "a calculated one, made by putting other elements into a structure from the Materials Project or the Crystallography Open Database and relaxing it with the learned potential PET-OMat"}, "values": {"plasma_frequency_eV": 3.3, "rms_fermi_velocity_1e5_m_per_s": 5.95, "resistivity_times_mean_free_path_1e-16_ohm_m2": 27.9, "lowest_plasma_frequency_eV": 3.0, "highest_plasma_frequency_eV": 3.61, "resistivity_times_mean_free_path_along_best_axis_1e-16_ohm_m2": 24.1, "resistivity_times_mean_free_path_along_worst_axis_1e-16_ohm_m2": 32.2}, "ground_state": {"method": "r²SCAN", "program": "dft", "energy_above_hull_meV_per_atom": 56, "magnetic_order": "none"}, "notes_on_the_results": {"notes": ["The plasma frequency is 3.61 eV along b, 3.28 along a and 3.00 along c, with a root mean square of 3.30. On their own k-mesh, these sums have 0.31 states per eV and atom at the Fermi level.", "The resistivity times λ is 24.1 × 10⁻¹⁶ Ω m² along b, 28.8 along a and 32.2 along c, with a harmonic mean of 27.9."]}, "run_times": {"this_property": ["r²SCAN single point with band energies, 5 runs (12 atoms, 160 k-points): from 12 s (bands at 60 k-points) to 33 s (bands at 320 k-points) on 16 vCPUs (AMD EPYC), summing to 1.9 min.", "BoltzTraP2, band interpolation and Boltzmann transport, 3 runs (12 atoms, 6 bands): from 4 s (60 irreducible k-points) to 5 s (315 irreducible k-points) on 4 vCPUs (AMD EPYC), summing to 14 s.", "Together these used 31 vCPU-minutes."]}}